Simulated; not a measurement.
{"formula": "CdZn4Se5", "space_group": "I-4m2", "property": "point defect", "of": {"defect": "Zn on Cd's site"}, "method": {"name": "HSE06 supercell at one k-point, with the atoms held where r²SCAN left them after a search in PBEsol, and corrected for its size", "program": "VASP 6.6.1, with our DFT code for the band gap and the permittivities, and pydefect 0.10.1 for the correction", "known_error": "This sort of defect wasn't checked systematically, but donors' levels deeper than 0.1 eV were 0.3 eV from measured ones on average, and anion vacancies' 0.5 eV."}, "notes": ["Charges from +2 to −2 were calculated, in a supercell of 90 atoms whose images lie 12.2 Å apart. There, at one mean-value k-point, away from Γ, VASP relaxed 14 defect structures with PBEsol, and then, with r²SCAN, the best at each charge that the defect held. A relaxation stops, often at its first step in the second functional, once it is predicted to gain under 4 meV more in the first or 8 meV in the second, and that gain is counted. One that runs out of steps may have up to 50 meV left. The size correction (after Kumagai and Oba) uses a static permittivity of 9.6 to 9.8 by axis.", "VASP then ran HSE06 on one of the defect's structures and on the perfect cell, with the atoms held. Those are the states that were stable in r²SCAN or might become so, and the hybrid hasn't tested any other charge. The valence-band top is the perfect cell's highest level, moved by r²SCAN's step from its k-point to the true top, and the gap of 2.1 eV is HSE06's by our DFT code.", "An electron that might trap itself beside it wasn't sought. Only the nearest neighbours are listed, so longer bonds may be left out.", "The remaining notes are on the crystal's structure and ground state.", "The gap in r²SCAN is typically 20 to 30% too narrow, by our tests."], "caution": "The crystal's structure or ground state is in some doubt; see the notes after the results.", "values": {"host_band_gap_eV": 2.11, "stable_charges": [0], "transition_levels": []}, "structure": {"cell": {"a": 4.057, "c": 28.986}, "sites": [["Cd", "2a", 0, 0, 0], ["Zn", "4e", 0, 0, 0.2019], ["Zn", "4e", 0, 0, 0.3944], ["Se", "2c", 0, 0.5, 0.25], ["Se", "4f", 0, 0.5, 0.0578], ["Se", "4f", 0, 0.5, 0.6537]], "relaxed_in": "r²SCAN", "starting_structure": "a calculated one from the Materials Project"}, "ground_state": {"method": "r²SCAN", "program": "our DFT code", "energy_above_hull_meV_per_atom": 9, "magnetic_order": "none"}, "notes_on_the_results": {"notes": ["The defect is neutral at every Fermi level, with no level found in the gap. No positive state was found to be stable in the gap. No negative state was found to be stable in the gap.", "Counting from the valence-band top, the study from r²SCAN's energies, in the same gap, has no level in the gap.", "At a charge of 0, it has 4 Se at 2.48 Å, where Cd had 4 Se at 2.63 Å.", "The remaining notes are on the crystal's structure and ground state.", "Learned potentials relaxed some other structures of this formula and put them higher, and DFT didn't calculate them, so one may still be lower."]}, "run_times": {"this_property": ["Our DFT code, r²SCAN single point (10 atoms, 49 k-points): 10 s on 4 vCPUs (AMD EPYC).", "Our DFT code, HSE06 single point with band energies (10 atoms, 49 k-points, bands at 1 k-point): 58 s on 16 vCPUs (AMD EPYC).", "Our DFT code, r²SCAN single point with band energies (10 atoms, 81 k-points, bands at 4 k-points): 14 s on 4 vCPUs (AMD EPYC).", "Our DFT code, r²SCAN DFPT Γ-point phonons, permittivity and Born charges with their ground state (10 atoms, 81 k-points, 200-point k-mesh for the density and further k-points of its own for the field's response): 99 s on 16 vCPUs (AMD EPYC).", "pydefect, finite-size charge corrections, 12 runs: 2 to 3 s each on 4 vCPUs, summing to 29 s.", "Its runs, timed or not, include those on the perfect crystal, and the semilocal search for the defect's structures."]}}